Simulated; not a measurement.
{"formula": "InAl2Cl8", "space_group": "C2/m", "property": "orbital make-up of the electronic states", "method": {"name": "r²SCAN+rVV10, with Löwdin's projections of the states", "program": "our DFT code", "known_error": "In our tests on 61 crystals, our DFT code and VASP agreed within 0.05 eV on a centre and 1 point on a share nine times in ten, but another choice of orbitals often changes a share by 10 to 60% of itself, and typically moves a centre by 0.1 eV, or by 0.3 for an early metal's d and 0.7 for a metal's p."}, "notes": ["Our DFT code projects the states on free atoms' orbitals, made orthogonal by Löwdin's method, and our own script averages over energy, so counts and shares are approximate.", "A shell's centre is the mean energy of the middle 80% of its filled states, over all its element's atoms, and its marks are the means around their 10% and 90% points. Its count includes its share of the bonds, so a formally empty shell has one too.", "Energies are from the valence-band top, and states are counted down to −17 eV. A shell may have gaps between its marks, so its centre is a mean and needn't be a level. Weight in a distant band can pull a mark far out, and the centre too.", "The shares of the highest filled and the lowest empty state are means over any states that are degenerate with them. Those within 0.3 eV can differ, since a flatter band nearby can outweigh that state.", "The rest of the states lies in shells that aren't named, such as most elements' outer s, or in no orbital, as between the atoms.", "These states are calculated without spin–orbit coupling, which would split In 5p.", "The remaining notes are on the crystal's structure and ground state.", "r²SCAN+rVV10 can choose the wrong magnetic order, or give one to a crystal that really has none."], "caution": "The crystal's structure or ground state is in some doubt; see the notes after the results.", "values": {"filled_shells": {"In 5s": {"electrons_per_atom": 1.4, "centre_eV": -3.81, "lower_mark_eV": -8.4, "upper_mark_eV": 0.0}, "In 5p": {"electrons_per_atom": 1.1, "centre_eV": null, "lower_mark_eV": null, "upper_mark_eV": -3.6}, "Al 3p": {"electrons_per_atom": 1.5, "centre_eV": null, "lower_mark_eV": null, "upper_mark_eV": -3.9}, "Cl 3p": {"electrons_per_atom": 5.4, "centre_eV": -3.76, "lower_mark_eV": -5.8, "upper_mark_eV": -2.5}}, "shares_within_0.3_eV_of_the_valence_band_top_percent": {"In 5s": 54, "Cl 3p": 41, "Al 3p": 1, "the rest": 5}, "shares_within_0.3_eV_of_the_conduction_band_bottom_percent": {"In 5s": 58, "Cl 3p": 36, "Al 3p": 1, "the rest": 5}, "shares_of_the_highest_filled_state_percent": {"In 5s": 53, "Cl 3p": 42, "Al 3p": 1, "the rest": 4}, "shares_of_the_lowest_empty_state_percent": {"In 5s": 59, "Cl 3p": 34, "Al 3p": 2, "the rest": 5}}, "structure": {"cell": {"a": 12.873, "b": 7.592, "c": 6.265, "beta": 98.2}, "sites": [["In", "2a", 0, 0, 0], ["Al", "4i", 0.1904, 0, 0.6452], ["Cl", "4i", 0.1803, 0, 0.2962], ["Cl", "4i", 0.3504, 0, 0.7723], ["Cl", "8j", 0.1034, 0.2227, 0.7467]], "relaxed_in": "r²SCAN+rVV10", "starting_structure": "a calculated one from the Alexandria database"}, "ground_state": {"method": "r²SCAN+rVV10", "program": "our DFT code", "energy_above_hull_meV_per_atom": 102, "magnetic_order": "antiferromagnetic"}, "notes_on_the_results": {"notes": ["Part of In 5p lies far down, among the s bands, which pull its lower mark down to −16.6 eV, and can pull its centre too, which comes out at −7.68 eV, so neither is given as a value.", "Part of Al 3p lies far down, among the s bands, which pull its lower mark down to −16.4 eV, and can pull its centre too, which comes out at −9.43 eV, so neither is given as a value.", "The remaining notes are on the crystal's structure and ground state.", "At its size, the gap in r²SCAN+rVV10 is typically 20 to 40% too narrow, by our tests, and can be under half the real one."]}, "run_times": {"this_property": ["Our DFT code, r²SCAN+rVV10 single point with density of states (22 atoms, 5×5×5 k-mesh, 9×9×9 k-mesh for the density of states, spin-polarised): 5.3 min on 16 vCPUs (Intel Xeon)."]}}